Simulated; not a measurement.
{"formula": "ScCo6Zn6", "space_group": "Immm", "property": "electric field gradients and quadrupole couplings", "method": {"name": "r²SCAN", "program": "dft", "known_error": "In our tests on 74 crystals, none a known magnet or with a U, 83 quadrupole couplings lay typically 10% from the measured ones, but small ones can be far off, and in four salts with nearly degenerate d orbitals Fe's Mössbauer splittings were mostly 1.6 to 3 times too large."}, "notes": ["The gradients are for atoms at rest. Vzz is the tensor's principal value of largest size. A coupling is the size of eQVzz/h, for the isotope's tabulated quadrupole moment Q (Stone, IAEA, INDC(NDS)-0833, 2021). A site's number counts its element's sites in the structure's order.", "The gradients are those of the magnetic state, whose order, uneven filling of the orbitals or slight distortion can give a site a gradient or an asymmetry that the structure's symmetry forbids. Where it makes a site's atoms differ, the largest is given. An NQR line leaves out the hyperfine field of that order, which would split it.", "The remaining notes are on the crystal's structure and ground state.", "r²SCAN puts the magnetic metals Cr, Fe and Co too low in energy beside many of their compounds, so one that has been made can seem unstable, most of all where that element is among its competing phases.", "r²SCAN can give a metal moments that are too large, or that the real one lacks, and can choose the wrong order."], "caution": "Some of these results are doubtful; see the notes after them.", "structure": {"cell": {"a": 4.832, "b": 8.382, "c": 8.443}, "sites": [["Sc", "2a", 0, 0, 0], ["Co", "4j", 0.5, 0, 0.237], ["Co", "8k", 0.25, 0.25, 0.25], ["Zn", "4g", 0, 0.3462, 0], ["Zn", "4h", 0, 0.3076, 0.5], ["Zn", "4i", 0, 0, 0.3313]], "relaxed_in": "r²SCAN", "starting_structure": "a calculated one from the Alexandria database"}, "values": {"sites": {"Sc": {"Vzz_1e21_V_per_m2": -0.89, "asymmetry": 0.61, "Vzz_axis": "along c (towards a neighbouring Zn)", "isotope": "45Sc", "quadrupole_coupling_size_MHz": 4.74, "highest_NQR_line_MHz": 0.976}, "Co1": {"Vzz_1e21_V_per_m2": -0.66, "asymmetry": 0.22, "isotope": "59Co", "quadrupole_coupling_size_MHz": 6.67, "highest_NQR_line_MHz": 1.42}, "Co2": {"Vzz_1e21_V_per_m2": 0.81, "asymmetry": 0.9, "isotope": "59Co", "quadrupole_coupling_size_MHz": 8.25, "highest_NQR_line_MHz": 1.61}, "Zn1": {"Vzz_1e21_V_per_m2": -8.32, "asymmetry": 0.27, "isotope": "67Zn", "quadrupole_coupling_size_MHz": 24.6, "highest_NQR_line_MHz": 7.26}, "Zn2": {"Vzz_1e21_V_per_m2": -9.49, "asymmetry": 0.29, "isotope": "67Zn", "quadrupole_coupling_size_MHz": 28.0, "highest_NQR_line_MHz": 8.26}, "Zn3": {"Vzz_1e21_V_per_m2": 8.47, "asymmetry": 0.17, "isotope": "67Zn", "quadrupole_coupling_size_MHz": 25.0, "highest_NQR_line_MHz": 7.45}}}, "ground_state": {"method": "r²SCAN", "program": "dft", "energy_above_hull_meV_per_atom": 5, "magnetic_order": "ferromagnetic"}, "notes_on_the_results": {"notes": ["At Co1, Co2, Zn1, Zn2 and Zn3, a coarser mesh of k-points may change the gradient by up to a quarter, or by 0.04 × 10²¹ V/m² where it is small.", "Where the asymmetry is near 1, Vzz's sign and axis say little."]}, "run_times": {"this_property": ["r²SCAN single point with electric field gradients, 2 runs (13 atoms, spin-polarised): 45 s (500 k-points) and 1.8 min (1,215 k-points) on 16 vCPUs (AMD EPYC)."]}}